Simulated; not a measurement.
{"material": "amorphous Ge₃₅Te₃₅Se₃₀", "family": "infrared chalcogenide glasses", "design": {"base": "Ge", "second": "Te", "second_percent": 35, "third": "Se", "third_percent": 30, "fourth": null, "fourth_percent": 0}, "nominal_atomic_percent": {"Ge": 35.0, "Se": 30.0, "Te": 35.0}, "method": "A learned potential (a NEP) cooled 6 melts of about 100 atoms (starting temperature 1200 K) at 0.7 K/ps, under 0.3 GPa, and another, PET-MAD, annealed them. r²SCAN+rVV10 then relaxed each glass's atoms and volume at 0 K. The melts were cooled under a load, which was chosen to bring six trial glasses near their measured densities. So fast a quench leaves more disorder than a real glass has, and the composition may really crystallise or unmix. VASP then calculated the cells in r²SCAN+rVV10 at one k-point, without spin. A learned potential proposes how the ions follow a strain or a field, and directions in which it slides are pinned. That can leave one cell's modulus a fifth too high. The moduli are Voigt's averages, an upper bound. Neighbours are counted within 0.4 Å of the sum of their covalent radii but not across four-membered rings, and their means are over the atoms. The mean bond length averages each kind of bond's median. The formation energy is from the elements' crystals and molecules, with no correction. The electrons' responses are plain r²SCAN's. The spectrum is of independent electrons on a finer mesh, with the empty bands raised by HSE06's shift. Tauc's line is fitted where α is 100,000 to 400,000 per cm. The index is at 1550 nm, from that spectrum alone. The index leaves out the defects' absorption, below the Tauc gap or under 0.25 eV in r²SCAN. A nearly gapless cell's index can be a fifth from the others'.", "check_against_measurements": {"summary": "Against measurements on chalcogenide films and glasses, this method's mean error, and its root-mean-square error in a change, were: density 3% low and 4% (32 cases, and 1 with no value); Young's modulus 14% low and 20% (32 cases); index 7% high and 11% (18 cases); dielectric constant κ 4% high and 24% (8 cases, and 2 with no value); Tauc gap 22% low and 29% (27 cases). Over amorphous materials of all sorts, they were 1% high and 2% for 50 bond lengths, and 1% high and 13% for 53 coordination numbers. Between like materials the Tauc gap did no better than predicting no change. There were too few cases to judge dielectric constant κ. No formation energy or thermal conductivity was compared.", "properties": {"density": {"bar": "met", "least_change_taken_as_resolved": "10%"}, "Young's modulus": {"bar": "missed, with an error in a change of 20%, against a bar of 13% and 44% for predicting no change", "least_change_taken_as_resolved": "22%"}, "refractive index": {"bar": "missed, with an error in a change of 11%, against a bar of 3.5% and 22% for predicting no change", "least_change_taken_as_resolved": "13%"}, "mean bond length": {"bar": "missed, with an error in a change of 2.7% among films, against a bar of 2% and 22% for predicting no change", "least_change_taken_as_resolved": "4%"}, "mean coordination number": {"bar": "missed, with an error in a change of 13% (15% among films), against a bar of 10% and 69% for predicting no change", "least_change_taken_as_resolved": "17%"}}, "failed": {"Tauc gap, between like materials": "an error in a change of 29%, against a bar of 9% and 24% for predicting no change"}}, "remarks": ["Tauc's line is fitted to the cells' mean r²SCAN spectrum of independent electrons, raised by that much, where α is 100,000 to 400,000 cm⁻¹."], "density_g_per_cm3": {"mean": 4.934, "standard_error": 0.028, "cells": 6}, "youngs_modulus_gpa": {"mean": 21.512, "standard_error": 0.54, "cells": 5}, "refractive_index": {"mean": 3.463, "standard_error": 0.071, "cells": 4}, "static_dielectric_constant": {"mean": 17.375, "standard_error": 1.753, "cells": 3}, "tauc_gap_ev": {"mean": 0.818, "standard_error": 0.013, "cells": 4}, "mean_coordination": {"mean": 2.7, "standard_error": 0.013, "cells": 6}, "mean_bond_length_angstrom": {"mean": 2.539, "standard_error": 0.007, "cells": 6}, "formation_energy_ev_per_atom": {"mean": -0.058, "standard_error": 0.004, "cells": 6}, "neighbours": {"Ge": {"Ge": {"number": 0.286, "median_distance_angstrom": 2.536}, "Se": {"number": 1.748, "median_distance_angstrom": 2.395}, "Te": {"number": 1.643, "median_distance_angstrom": 2.646}}, "Se": {"Ge": {"number": 2.039, "median_distance_angstrom": 2.395}, "Te": {"number": 0.039, "median_distance_angstrom": 2.579}}, "Te": {"Ge": {"number": 1.643, "median_distance_angstrom": 2.646}, "Se": {"number": 0.033, "median_distance_angstrom": 2.579}, "Te": {"number": 0.581, "median_distance_angstrom": 2.803}}}, "spectrum": {"note": "Near and below the gap it includes the defect states that so fast a quench leaves.", "photon_energy_ev": [0.3, 0.8, 1.3, 1.8, 2.3, 2.8, 3.3, 3.8], "epsilon_2": [0.0, 0.022, 3.274, 6.466, 8.821, 9.54, 9.651, 10.199]}, "notes_on_the_results": {"remarks": ["Cell 1 gave no response to a field. Its Born charges missed their sum rule by over 0.1 e an atom, as a stalled run's can, and it is left out.", "Cell 1 gave no elastic constants. They came out unstable, which this method's noise can cause.", "HSE06's highest filled and lowest empty levels at Γ, which may be a defect's, lie 0.95, 0.95, 1.10, 1.10 eV apart in the cells. It puts the six levels on each side of the gap 0.39 eV further apart, on average, than r²SCAN does.", "The cells' own indices are 3.392, 3.598, 3.558, 3.295, and those cells' mean density is 4.906 g/cm³."]}, "run_times": ["melt and quench on a learned NEP in LAMMPS, and an anneal on PET-MAD-S 1.6, 6 runs (100 atoms): 1,183 to 1,286 s each on 4 vCPUs (AMD EPYC).", "r²SCAN+rVV10 relaxation in VASP, 6 runs (100 atoms): 531 to 2,215 s each on 16 vCPUs (AMD EPYC, Intel Xeon).", "r²SCAN response to a field in VASP, 4 runs (100 atoms): 1,477 to 8,936 s each on 16 vCPUs (AMD EPYC, Intel Xeon).", "r²SCAN+rVV10 elastic constants in VASP, with no result: 1,610 s on 16 vCPUs (Intel Xeon).", "HSE06 levels in VASP, 4 runs (100 atoms): 222 to 310 s each on 16 vCPUs (AMD EPYC, Intel Xeon).", "r²SCAN optical spectrum in VASP, 4 runs (100 atoms): 619 to 725 s each on 16 vCPUs (AMD EPYC, Intel Xeon).", "r²SCAN+rVV10 force constants in VASP, 3 runs (100 atoms): 318 to 828 s each on 16 vCPUs (AMD EPYC).", "r²SCAN+rVV10 elastic constants in VASP, 5 runs (100 atoms): 626 to 1,199 s each on 16 vCPUs (AMD EPYC, Intel Xeon)."]}